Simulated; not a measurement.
{"formula": "HfV2B6", "space_group": "P6/mmm", "property": "relaxed structure and formation energy", "method": {"name": "r²SCAN", "program": "dft", "known_error": "On alloys and other crystals with few anions or none in our tests, it missed measured formation enthalpies by 0.05 eV per atom and volumes by 1.5% on average. Its competing phases and elements may have used any of our builds. Put on one zero, their energies agreed within 0.13 meV per atom in nine of ten, but about one magnetic run in fifty ended in another state."}, "notes": ["A learned potential took the relaxation's first steps, and DFT finished it. No distortion of lower symmetry was looked for, except any that an order of spins or orbitals brings, so the crystal may be unstable against one.", "The values with spin–orbit coupling rest on a further run, with no atom moved. All the others leave it out.", "The hull is built from a list of measured and predicted phases of these elements, in the same method. Most of those were relaxed by a learned potential and then loosely by DFT, which in a few left the potential's cell as it was.", "In our tests the cohesive energies of 22 transition metals missed by 0.4 eV per atom on average, and a compound carries its elements' errors in proportion.", "The states at the Fermi level are averaged over about 0.1 eV.", "The formation energy is relative to hcp Hf, bcc V and α-rhombohedral B.", "Our list of phases has no other structure of this formula, so none was compared."], "values": {"formation_energy_eV_per_atom": -0.801, "energy_above_hull_meV_per_atom": 72, "cohesive_energy_eV_per_atom": 6.67, "band_gap_eV": 0.0, "states_at_fermi_level_per_eV_per_atom": 0.33, "unenhanced_sommerfeld_coefficient_mJ_per_K2_per_mol_of_atoms": 0.79, "density_g_per_cm3": 7.47, "volume_Å3_per_atom": 8.53, "magnetic_order": "none", "formation_energy_with_spin_orbit_eV_per_atom": -0.801, "band_gap_with_spin_orbit_eV": 0.0, "states_at_fermi_level_with_spin_orbit_per_eV_per_atom": 0.33, "dimensions_of_bonding": 3, "is_polar": false, "nearest_neighbours_Å": {"B–B": 1.7, "V–B": 2.36, "Hf–B": 2.4}, "neighbours": {"Hf": "12 B at 2.40 Å, 6 V at 3.04 Å and 2 Hf at 3.20 Å", "V": "12 B at 2.36 Å, 3 Hf at 3.04 Å and 5 V (3 at 3.04 and 2 at 3.20 Å)", "B": "3 B (1 at 1.70 and 2 at 1.78 Å), 4 V at 2.36 Å and 2 Hf at 2.40 Å"}, "lowest_mixture_of_other_formulas": [{"formula": "VB2", "space_group": "P6/mmm", "share_of_atoms": 0.667, "formation_energy_eV_per_atom": -0.774, "structure_is_from": "the Materials Project"}, {"formula": "HfB2", "space_group": "P6/mmm", "share_of_atoms": 0.333, "formation_energy_eV_per_atom": -1.07, "structure_is_from": "the Materials Project"}], "energy_above_that_mixture_meV_per_atom": 72}, "structure": {"cell": {"a": 5.264, "c": 3.2}, "sites": [["Hf", "1a", 0, 0, 0], ["V", "2c", "1/3", "2/3", 0], ["B", "6k", 0.339, 0, 0.5]], "relaxed_in": "r²SCAN", "before_relaxation": {"source": "a calculated one from the Alexandria database", "space_group": "P6/mmm", "cell": {"a": 5.279, "c": 3.215}, "sites": [["Hf", "1a", 0, 0, 0], ["V", "2c", "1/3", "2/3", 0], ["B", "6k", 0.3388, 0, 0.5]]}}, "notes_on_the_results": {"notes": ["No lower state came from starting with parallel or opposed spins. The first, coarse run had moments, which died in the relaxation."]}, "run_times": {"relaxation_and_ground_state": ["The learned potential PET-OMat, first guess at the structure, which DFT may not use (9 atoms): 7 s on 4 vCPUs (AMD EPYC).", "r²SCAN single point, 12 runs: from 5 s (9 atoms, 539 k-points, light settings) to 46 s (18 atoms, 294 k-points, spin-polarised, light settings) on 4 vCPUs (Intel Xeon), summing to 2.9 min.", "r²SCAN single point, 2 runs (18 atoms, spin-polarised, light settings): 11 s (288 k-points) and 15 s (264 k-points) on 16 vCPUs (Intel Xeon).", "r²SCAN relaxation, 3 runs (9 atoms): from 7 s (1,500 k-points, 4 steps) to 13 s (588 k-points, spin-polarised, 5 steps) on 16 vCPUs, summing to 30 s.", "r²SCAN single point with band energies (9 atoms, 768 k-points, bands at 255 k-points): 11 s on 4 vCPUs (Intel Xeon).", "r²SCAN single point with density of states (9 atoms, 324 k-points, 2,592-point k-mesh for the density of states): 8 s on 4 vCPUs (Intel Xeon).", "r²SCAN+SOC single point with density of states (9 atoms, 324 k-points, 2,592-point k-mesh for the density of states): 15 s on 16 vCPUs (Intel Xeon).", "Together these used 32 vCPU-minutes."]}}